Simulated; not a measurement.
{"formula": "C4H3Br3N2", "space_group": "P-1", "property": "orbital make-up of the electronic states", "method": {"name": "r²SCAN+rVV10, with Löwdin's projections of the states", "program": "our DFT code", "known_error": "In our tests on 61 crystals, our DFT code and VASP agreed within 0.05 eV on a centre and 1 point on a share nine times in ten, but another choice of orbitals often changes a share by 10 to 60% of itself, and typically moves a centre by 0.1 eV, or by 0.3 for an early metal's d and 0.7 for a metal's p."}, "notes": ["Our DFT code projects the states on free atoms' orbitals, made orthogonal by Löwdin's method, and our own script averages over energy, so counts and shares are approximate.", "A shell's centre is the mean energy of the middle 80% of its filled states, over all its element's atoms, and its marks are the means around their 10% and 90% points. Its count includes its share of the bonds, so a formally empty shell has one too.", "Energies are from the valence-band top, and states are counted down to −12 eV. A shell may have gaps between its marks, so its centre is a mean and needn't be a level. Weight in a distant band can pull a mark far out, and the centre too.", "The shares of the highest filled and the lowest empty state are means over any states that are degenerate with them. Those within 0.3 eV can differ, since a flatter band nearby can outweigh that state.", "These states are calculated without spin–orbit coupling, which would split Br 4p.", "The remaining notes are on the crystal's structure and ground state.", "In a crystal of molecules, the gap in r²SCAN+rVV10 was typically 35 to 45% narrower than by G₀W₀ in our tests."], "caution": "Some of these results are doubtful; see the notes after them.", "structure": {"cell": {"a": 6.775, "b": 6.987, "c": 15.949, "alpha": 78.2, "beta": 83.35, "gamma": 89.29}, "sites": [["C", "2i", 0.0223, 0.2005, 0.1035], ["C", "2i", 0.0468, 0.2659, 0.9675], ["C", "2i", 0.1683, 0.7878, 0.9175], ["C", "2i", 0.1953, 0.685, 0.6139], ["C", "2i", 0.2379, 0.4098, 0.5326], ["C", "2i", 0.2711, 0.7049, 0.4537], ["C", "2i", 0.2955, 0.5667, 0.4036], ["C", "2i", 0.3124, 0.7181, 0.0608], ["H", "2i", 0.0924, 0.8055, 0.6012], ["H", "2i", 0.1282, 0.5732, 0.6669], ["H", "2i", 0.2994, 0.825, 0.1023], ["H", "2i", 0.3339, 0.7381, 0.6302], ["H", "2i", 0.4536, 0.74, 0.0198], ["H", "2i", 0.305, 0.5698, 0.0996], ["N", "2i", 0.1517, 0.7451, 0.0066], ["N", "2i", 0.1566, 0.234, 0.0316], ["N", "2i", 0.2326, 0.6012, 0.5377], ["N", "2i", 0.2749, 0.383, 0.4531], ["Br", "2i", 0.096, 0.1423, 0.2151], ["Br", "2i", 0.148, 0.3179, 0.8514], ["Br", "2i", 0.1955, 0.2108, 0.6304], ["Br", "2i", 0.2823, 0.9759, 0.4296], ["Br", "2i", 0.3472, 0.6084, 0.284], ["Br", "2i", 0.4094, 0.8205, 0.8485]], "relaxed_in": "r²SCAN+rVV10", "starting_structure": "a measured one from the Crystallography Open Database"}, "values": {"filled_shells": {"C 2p": {"electrons_per_atom": 2.5, "centre_eV": -5.82, "lower_mark_eV": -9.7, "upper_mark_eV": -1.4}, "H 1s": {"electrons_per_atom": 0.6, "centre_eV": -5.91, "lower_mark_eV": -8.9, "upper_mark_eV": -3.5}, "N 2p": {"electrons_per_atom": 3.3, "centre_eV": -5.13, "lower_mark_eV": -10.2, "upper_mark_eV": -1.8}, "Br 4p": {"electrons_per_atom": 4.9, "centre_eV": -3.24, "lower_mark_eV": -6.5, "upper_mark_eV": -1.6}}, "shares_within_0.3_eV_of_the_valence_band_top_percent": {"C 2p": 54, "Br 4p": 40, "N 2p": 4, "the rest": 1}, "shares_within_0.3_eV_of_the_conduction_band_bottom_percent": {"Br 4p": 39, "C 2p": 19, "N 2p": 2, "H 1s": 1, "the rest": 38}, "shares_of_the_highest_filled_state_percent": {"C 2p": 54, "Br 4p": 41, "N 2p": 5, "the rest": 1}, "shares_of_the_lowest_empty_state_percent": {"Br 4p": 39, "C 2p": 19, "N 2p": 1, "H 1s": 1, "the rest": 40}}, "ground_state": {"method": "r²SCAN+rVV10", "program": "our DFT code", "energy_above_hull_meV_per_atom": 306, "magnetic_order": "none"}, "notes_on_the_results": {"notes": ["What a shell has below the lowest energy that is counted, as in the 2s bands of N, O and F, is left out, so its count can be short. That limit may run through a band here, so the marks and centres of N 2p may depend on it.", "The rest of the states lies in shells that aren't named, such as most elements' outer s, or in no orbital, as between the atoms. At the lowest empty state it is so large that the named shells are a poor description."]}, "run_times": {"this_property": ["Our DFT code, r²SCAN+rVV10 single point with density of states (48 atoms, 48 k-points, 288-point k-mesh for the density of states): 3.7 min on 16 vCPUs (Intel Xeon)."]}}